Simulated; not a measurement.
{"formula": "ZnInGaSe3S", "space_group": "P1", "property": "Seebeck coefficient against doping and temperature", "of": {"carriers": "holes"}, "method": {"name": "Boltzmann equation at a constant relaxation time, on HSE06's bands with spin–orbit coupling, as our own script fitted them to its levels and r²SCAN's", "program": "The DFT code and BoltzTraP2 26.3.1", "known_error": "In our only tests with gaps over 1 eV in r²SCAN, on three oxides and TiCoSb, whose gaps reach 2.2 eV, it fell short of all 14 measured coefficients, typically by a third."}, "notes": ["BoltzTraP2 interpolated the bands from 542 k-points that symmetry leaves distinct, and misses further points near the edges by about 1 meV.", "Each mass is that of one parabolic band with as many holes and the same conductivity or Seebeck coefficient.", "The values without an axis are for grains of all orientations side by side. In so low a symmetry the axes are the conductivity's principal ones, which are found anew at each doping and temperature.", "While one sign of carrier conducts, the coefficient depends on how the relaxation time changes with energy, and not on its length. The second set of values has scattering in proportion to the density of states, which in doped crystals missed measurements by more, nearly always falling short, and sometimes had the wrong sign.", "Doping only moves the Fermi level in the static crystal's bands, which is crude at 10²¹ per cm³. Phonon drag and polarons are left out, and whether the crystal can be so doped or so heated isn't calculated.", "The remaining notes are on the crystal's structure and ground state.", "The gap in r²SCAN+rVV10 is typically 20 to 30% too narrow, by our tests."], "caution": "Some of these results are doubtful; see the notes after them.", "values": {"net_doping_per_cm3": [1e+18, 1e+19, 1e+20, 1e+21], "seebeck_coefficient_microvolt_per_K": {"300 K": [479, 292, 157, 64], "600 K": [641, 445, 263, 116], "900 K": [719, 521, 328, 157]}, "seebeck_coefficient_with_scattering_by_density_of_states_microvolt_per_K": {"300 K": [360, 174, 55, 25], "600 K": [505, 310, 142, 47], "900 K": [594, 397, 212, 75]}, "seebeck_coefficient_by_axis_microvolt_per_K": {"best conducting": {"300 K": [477, 290, 153, 61], "600 K": [636, 440, 258, 114], "900 K": [715, 517, 324, 155]}, "second": {"300 K": [474, 287, 155, 63], "600 K": [637, 441, 259, 113], "900 K": [713, 515, 322, 151]}, "third": {"300 K": [503, 316, 174, 72], "600 K": [666, 469, 283, 128], "900 K": [740, 542, 347, 170]}}, "conductivity_over_relaxation_time_1e18_per_ohm_m_s": {"300 K": [0.036, 0.35, 2.9, 25], "600 K": [0.028, 0.28, 2.6, 23], "900 K": [0.024, 0.23, 2.3, 20]}, "conductivity_over_relaxation_time_by_axis_1e18_per_ohm_m_s": {"best conducting": {"300 K": [0.056, 0.53, 4.4, 36], "600 K": [0.041, 0.41, 3.9, 33], "900 K": [0.034, 0.34, 3.3, 29]}, "second": {"300 K": [0.039, 0.37, 2.9, 25], "600 K": [0.029, 0.28, 2.7, 23], "900 K": [0.024, 0.24, 2.3, 20]}, "third": {"300 K": [0.014, 0.14, 1.3, 13], "600 K": [0.013, 0.13, 1.3, 13], "900 K": [0.013, 0.13, 1.3, 12]}}, "fermi_level_below_the_valence_band_top_eV": {"300 K": [-0.07, -0.01, 0.07, 0.23], "600 K": [-0.23, -0.11, 0.02, 0.21], "900 K": [-0.42, -0.24, -0.05, 0.17]}, "conductivity_mass_in_electron_masses": {"300 K": [0.78, 0.82, 0.98, 1.1], "600 K": [1.0, 1.0, 1.1, 1.2], "900 K": [1.2, 1.2, 1.2, 1.4]}, "seebeck_mass_in_electron_masses": {"300 K": [0.9, 0.96, 1.4, 2.2], "600 K": [1.6, 1.6, 1.8, 2.2], "900 K": [1.9, 1.9, 2.0, 2.2]}, "highest_power_factor_over_relaxation_time_1e10_W_per_m_K2_s": {"300 K": 11, "600 K": 31, "900 K": 49}, "doping_at_that_power_factor_per_cm3": {"300 K": 6e+20, "600 K": 9e+20, "900 K": 1e+21}, "seebeck_coefficient_at_that_power_factor_microvolt_per_K": {"300 K": 85, "600 K": 125, "900 K": 157}, "with_a_coefficient_of_at_least_100_microvolt_per_K": {"highest_power_factor_over_relaxation_time_1e10_W_per_m_K2_s": {"300 K": 10}, "doping_at_that_power_factor_per_cm3": {"300 K": 4e+20}, "seebeck_coefficient_at_that_power_factor_microvolt_per_K": {"300 K": 101}}, "gap_of_these_bands_eV": 2.3}, "structure": {"cell": {"a": 5.647, "b": 5.648, "c": 6.715, "alpha": 65.14, "beta": 65.15, "gamma": 89.31}, "sites": [["Zn", "1a", 0, 0, 0], ["In", "1a", 0.5076, 0.4884, 0.004], ["Ga", "1a", 0.7571, 0.2443, 0.5103], ["Se", "1a", 0.1151, 0.0817, 0.2824], ["Se", "1a", 0.3762, 0.8862, 0.725], ["Se", "1a", 0.6166, 0.6255, 0.2828], ["S", "1a", 0.8935, 0.3619, 0.739]], "relaxed_in": "r²SCAN+rVV10", "starting_structure": "a calculated one from the Open Quantum Materials Database"}, "ground_state": {"method": "r²SCAN+rVV10", "program": "dft", "energy_above_hull_meV_per_atom": 12, "magnetic_order": "none"}, "notes_on_the_results": {"notes": ["The bands are r²SCAN's, corrected by a fit to HSE06's own levels at 50 k-points. Near the edges the fit misses a point that is left out of it by about 2 meV, on average.", "The bands have a gap of 2.30 eV, against a gap of 1.84 eV in r²SCAN with spin–orbit coupling.", "Within 0.3 eV of their top, the valence bands have maxima at Γ (one valley) and at Γ (one valley, 0.10 eV lower).", "The highest power factor is sought among the dopings of 10¹⁷ to 10²¹ per cm³ that give the coefficient the carriers' own sign, and leave the Fermi level within 0.5 eV of the gap. At 900 K it is still rising at one of those limits. At 300 K its coefficient is under 100 μV/K in size, so the carriers' own conduction of heat would leave a poor thermoelectric."]}, "run_times": {"this_property": ["r²SCAN single point (7 atoms, 4×4×4 k-mesh): 14 s on 4 vCPUs (AMD EPYC).", "r²SCAN single point (7 atoms, 294 k-points): 14 s on 16 vCPUs (AMD EPYC).", "r²SCAN single point with band energies (7 atoms, 4×4×4 k-mesh, bands at 202 k-points): 14 s on 16 vCPUs (AMD EPYC).", "r²SCAN single point with band energies (7 atoms, 4×4×4 k-mesh, bands at 7 k-points): 14 s on 4 vCPUs (AMD EPYC).", "r²SCAN+SOC single point with band energies, 8 runs (7 atoms, 4×4×4 k-mesh): from 10 s (bands at 11 k-points) to 47 s (bands at 131 k-points) on 16 vCPUs, summing to 3.5 min.", "Gaussian-process model of a hybrid's correction to the bands, 3 runs: 3 to 4 s each on 4 vCPUs (Intel Xeon), summing to 10 s.", "HSE06+SOC single point with band energies, 2 runs (7 atoms, 3×3×3 k-mesh, light settings): 99 s (bands at 16 k-points) and 2.0 min (bands at 20 k-points) on 16 vCPUs (AMD EPYC).", "BoltzTraP2, band interpolation and Boltzmann transport (7 atoms, 10 bands, 542 irreducible k-points): 12 s on 4 vCPUs (Intel Xeon).", "BoltzTraP2, band interpolation and search for valleys (7 atoms, 10 bands, 542 irreducible k-points): 8 s on 4 vCPUs (Intel Xeon).", "Together these used 2.1 vCPU-hours."]}}